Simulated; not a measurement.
{"formula": "Sr2BN2F", "space_group": "Pnma", "property": "self-trapping of a carrier as a small polaron", "of": {"carrier": "electron"}, "method": {"name": "r²SCAN supercell at one k-point, searched from several distortions in PBEsol, with the carrier's self-interaction avoided by taking its energy from an orbital of the distorted, neutral cell and its forces from a run with a twentieth of it, and corrected for the cell's size", "program": "VASP 6.6.1, with our DFT code for the permittivities, and pydefect 0.10.1 for the correction", "known_error": "In 34 cases in oxides and halides, of which only three were free holes, it agreed with measurement on whether a carrier traps itself."}, "notes": ["The remaining notes are on the crystal's structure and ground state.", "The gap in r²SCAN is typically 20 to 30% too narrow, by our tests."], "caution": "Some of these results are doubtful; see the notes after them.", "values": {"trapping_energy_eV": null}, "structure": {"cell": {"a": 9.865, "b": 3.908, "c": 10.197}, "sites": [["Sr", "4c", 0.0262, 0.25, 0.1616], ["Sr", "4c", 0.1767, 0.25, 0.5201], ["B", "4c", 0.2289, 0.25, 0.8276], ["N", "4c", 0.1472, 0.25, 0.9337], ["N", "4c", 0.3173, 0.25, 0.7293], ["F", "4c", 0.4538, 0.25, 0.1005]], "relaxed_in": "r²SCAN", "starting_structure": "a measured one from the Crystallography Open Database"}, "ground_state": {"method": "r²SCAN", "program": "our DFT code", "energy_above_hull_meV_per_atom": 0, "magnetic_order": "none"}, "notes_on_the_results": {"notes": ["The supercell has 72 atoms, and its images lie 9.9 Å apart. In that cell, at one mean-value k-point, away from Γ, VASP relaxed three starting distortions with PBEsol, and then with r²SCAN the lowest that stayed localised. In r²SCAN, at that k-point, the undistorted cell's lowest empty orbital is 46% on N, 44% on Sr and 8% on F, counting only what lies within spheres about the atoms, which would miss much of it if it is s-like. The electron's level is the energy of the lowest empty orbital of the distorted, neutral cell.", "The numbers below aren't settled, and the electron may not be trapped at all, since it is spread over many atoms, and bound only by the correction for the cell's size.", "The electron traps itself, and gains 0.26 eV over a free one at the conduction-band bottom. Its level lies 1.82 eV below that edge, and the distortion costs 1.56 eV of that.", "21% of its orbital is on one B, with 41% in all on two N and 13% on one Sr nearby. The B's 2 bonds to N, of 1.34 Å, lengthen by 0.06 Å. The angle between those two bonds closes from 176° to 145°.", "These energies already include pydefect's correction for the cell's small size, mostly for the ions' polarisation beyond it. It lowers the electron's energy by 0.36 eV and deepens its level by 0.71 eV, but those parts depend on the supercell, and only the totals belong to the crystal. The correction uses a high-frequency permittivity of 3.1 to 3.6 by axis, and a static permittivity of 9.4 to 10.4 by axis.", "The conduction-band bottom hardly lies on B, so a better functional would move it and the trapped level differently, and the energy is less certain than usual.", "Hopping barrier: not settled, since at a hop's midpoint the carrier spreads too far for this cell to show whether it is still bound."]}, "run_times": {"this_property": ["Our DFT code, r²SCAN single point (24 atoms, 24 k-points): 14 s on 4 vCPUs (AMD EPYC).", "Our DFT code, r²SCAN DFPT Γ-point phonons, permittivity and Born charges with their ground state (24 atoms, 24 k-points, further k-points of its own for the field's response): 51 s on 16 vCPUs (AMD EPYC).", "pydefect, finite-size charge corrections, 3 runs: 4 to 8 s each on 4 vCPUs (AMD EPYC), summing to 18 s."]}}